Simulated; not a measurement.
{"formula": "K2RhOs3O12", "space_group": "R-3m", "property": "band gap", "method": {"name": "HSE06, without phonons or spin–orbit coupling", "program": "dft", "known_error": "We have no test on such magnets, and in our tests on 44 magnetic insulators of 3d metals HSE06 missed the measured gap by 0.7 eV on average."}, "notes": ["Whether the gap is direct is judged in the zone of the magnetic cell, which is twice as large as the crystal's primitive cell and folds its bands.", "In our tests on eight semiconductors of Ru or Ir, HSE06's gaps were 0.3 eV wider than measured on average, and r²SCAN's were the nearer in six.", "HSE06 with spin–orbit coupling isn't set up here for magnets.", "Spin–orbit coupling, which is left out, may change this gap.", "An atomic sphere holds only a third to three quarters of a 4d or 5d ion's spin.", "The remaining notes are on the crystal's structure and ground state.", "Without a U, r²SCAN can turn an insulating oxide or halide with moments into a metal.", "r²SCAN can give a metal moments that are too large, or that the real one lacks, and can choose the wrong order."], "caution": "Some of these results are doubtful; see the notes after them.", "values": {"band_gap_eV": 0.07, "gap_type": "indirect", "least_direct_gap_eV": 0.16, "band_gap_with_spin_orbit_eV": null, "sizes_of_the_largest_moments_within_atomic_spheres_μB": {"Os": 0.73}}, "structure": {"cell": {"a": 7.191, "c": 17.145}, "sites": [["K", "6c", 0, 0, 0.3743], ["Rh", "3a", 0, 0, 0], ["Os", "9d", 0.5, 0, 0.5], ["O", "18h", 0.1271, 0.8729, 0.1862], ["O", "18h", 0.134, 0.866, 0.9376]], "relaxed_in": "r²SCAN", "starting_structure": "a calculated one from the Alexandria database"}, "ground_state": {"method": "r²SCAN", "program": "dft", "energy_above_hull_meV_per_atom": 52, "band_gap_eV": 0.0, "band_gap_with_spin_orbit_eV": 0.0, "magnetic_order": "antiferromagnetic", "kind_of_order_is_decided_in_this_method": false}, "notes_on_the_results": {"notes": ["HSE06's run for the gap ends with other moments than the ground state's: the net moment per formula unit goes from 0.00 to 1.00 μB and the moment on one Os goes from 0.00 to 0.45 μB.", "HSE06 can hold up moments and open a false gap in a compound of a 4d or 5d metal that is really a metal, as many ruthenates and molybdates are.", "The remaining notes are on the crystal's structure and ground state.", "The magnetic order is undecided, since the lowest states are too close to rank with confidence."]}, "run_times": {"this_property": ["HSE06 single point with band energies, 3 runs (36 atoms, 36 k-points, spin-polarised): from 4.9 min (bands at 5 k-points) to 5.3 min (bands at 10 k-points) on 32 vCPUs (Intel Xeon), summing to 15 min.", "PBEsol+U single point, 8 runs (36 atoms, 4 k-points, spin-polarised): 29 to 34 s each on 4 vCPUs (Intel Xeon), summing to 4.2 min.", "PBEsol+U search for the lowest filling of the orbitals (36 atoms, 4 k-points, spin-polarised, light settings): 4.0 min on 4 vCPUs (Intel Xeon).", "Together these used 8.6 vCPU-hours."]}}